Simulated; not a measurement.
{"formula": "Sn2BiSb", "space_group": "R-3m", "property": "Mössbauer parameters", "of": {"nucleus": "119Sn"}, "method": {"name": "r²SCAN+rVV10", "program": "dft", "known_error": "In our tests its isomer shifts missed 27 measured ones by 0.12 mm/s on average, and its splittings were typically a quarter off, and too large for tin(II)."}, "notes": ["The parameters are for atoms at rest. Velocities are for the γ ray of 23.87 keV. The splitting has the sign of eQVzz, for the excited level's tabulated quadrupole moment Q of −132 mb (Stone, IAEA, INDC(NDS)-0833, 2021).", "The isomer shift is against CaSnO₃ or SnO₂, from the density at the nucleus by a straight line that is fitted to the measured shifts of 27 sites. How well it ranks similar crystals hasn't been tested.", "Spin–orbit coupling is left out, which can move the gradients at and beside Sn, Bi and Sb. In our tests it moved some heavy elements' by next to nothing, and Bi's in Bi₂Se₃ by over half."], "structure": {"cell": {"a": 4.363, "c": 21.571}, "sites": [["Sn", "6c", 0, 0, 0.247], ["Bi", "3a", 0, 0, 0], ["Sb", "3b", 0, 0, 0.5]], "relaxed_in": "r²SCAN+rVV10", "starting_structure": "a calculated one from the Alexandria database"}, "values": {"sites": {"Sn": {"isomer_shift_mm_per_s": 2.56, "quadrupole_splitting_mm_per_s": null}}}, "ground_state": {"method": "r²SCAN+rVV10", "program": "dft", "energy_above_hull_meV_per_atom": 40, "magnetic_order": "none"}, "notes_on_the_results": {"notes": ["At Sn the calculation gives a quadrupole splitting of 0.00 mm/s, from Vzz = −0.050 along c and η = 0 (a coarser mesh of k-points changes it by 0.01 mm/s), with Vzz in 10²¹ V/m². The mesh changes the quadrupole splitting by more than its size, so it isn't given as a value.", "By Löwdin's projections, Sn's valence shell holds 1.62 s and 2.36 p electrons, of which the p orbital along the axis of Vzz holds 0.79 electrons, and the two across it 0.79 each on average. These counts move charge from anions to cations, so they compare only between sites with like neighbours, and to about 0.03 electron. In our tests an imbalance of under 0.2 electron followed the gradient poorly. In a few test crystals an s electron was worth about +3.6 mm/s of shift, and a p electron −0.4."]}, "run_times": {"this_property": ["r²SCAN+rVV10 single point with electric field gradients, 2 runs (4 atoms): 8 s (4,000 k-points) and 20 s (8,788 k-points) on 16 vCPUs.", "r²SCAN+rVV10 single point (4 atoms, 2,025 k-points): 29 s on 4 vCPUs (Intel Xeon).", "Together these used 9.4 vCPU-minutes."]}}